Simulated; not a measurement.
{"formula": "Ca3Pt4Si2", "space_group": "C2/m", "property": "electric field gradients and quadrupole couplings", "method": {"name": "r²SCAN", "program": "dft", "known_error": "These runs use's own PAW data, which differ from the ground state's."}, "notes": ["The gradients are for atoms at rest. Vzz is the tensor's principal value of largest size. A coupling is the size of eQVzz/h, for the isotope's tabulated quadrupole moment Q (Stone, IAEA, INDC(NDS)-0833, 2021). A site's number counts its element's sites in the structure's order.", "Spin–orbit coupling is left out, which can move the gradients at and beside Pt. In our tests it moved some heavy elements' by next to nothing, and Bi's in Bi₂Se₃ by over half."], "caution": "Some of these results are doubtful; see the notes after them.", "structure": {"cell": {"a": 10.622, "b": 4.241, "c": 8.386, "beta": 108.83}, "sites": [["Ca", "2a", 0, 0, 0], ["Ca", "4i", 0.3751, 0, 0.3026], ["Pt", "4i", 0.1096, 0, 0.4248], ["Pt", "4i", 0.2791, 0, 0.9144], ["Si", "4i", 0.3265, 0, 0.6615]], "relaxed_in": "r²SCAN", "starting_structure": "a calculated one from the Alexandria database"}, "values": {"sites": {"Ca1": {"Vzz_1e21_V_per_m2": -2.47, "asymmetry": 0.42, "isotope": "43Ca", "quadrupole_coupling_size_MHz": 2.44, "highest_NQR_line_MHz": 0.513}, "Ca2": {"Vzz_1e21_V_per_m2": 1.82, "asymmetry": 0.25, "isotope": "43Ca", "quadrupole_coupling_size_MHz": 1.8, "highest_NQR_line_MHz": 0.383}, "Pt1": {"Vzz_1e21_V_per_m2": 15.2, "asymmetry": 0.71, "Vzz_axis": "at 85° to its shortest bond (to Si)"}, "Pt2": {"Vzz_1e21_V_per_m2": 28.2, "asymmetry": 0.48, "Vzz_axis": "at 84° to its shortest bond (to Si)"}, "Si": {"Vzz_1e21_V_per_m2": 3.34, "asymmetry": 0.73}}}, "ground_state": {"method": "r²SCAN", "program": "dft", "energy_above_hull_meV_per_atom": 69, "magnetic_order": "none"}, "notes_on_the_results": {"notes": ["By Löwdin's projections in the DFT code, Pt1's d orbitals hold 9.05 electrons, and dxy + dx²−y² − (dxz + dyz)/2 − dz² is 0.00, with z along the axis of Vzz; Pt2's d orbitals hold 9.14 electrons, and dxy + dx²−y² − (dxz + dyz)/2 − dz² is −0.13, with z along the axis of Vzz. These counts move charge from anions to cations, so they compare only between sites with like neighbours, and to about 0.03 electron. A positive imbalance makes Vzz more positive, but uneven p orbitals, which aren't counted, often outweigh it.", "The gradient at Pt1 and Pt2 is what is left of large parts that cancel.", "At Ca1, Ca2 and Si, a coarser mesh of k-points may change the gradient by up to a quarter, or by 0.04 × 10²¹ V/m² where it is small.", "We haven't compared a gradient at Pt1 and Pt2 with measurement, so the known error doesn't cover it."]}, "run_times": {"this_property": ["r²SCAN single point with electric field gradients (9 atoms, 2,304 k-points): 59 s on 16 vCPUs (Intel Xeon).", "r²SCAN single point with electric field gradients on a coarser k-mesh as a check (9 atoms, 1,152 k-points): 56 s on 4 vCPUs (Intel Xeon).", "r²SCAN single point (9 atoms, 480 k-points): 17 s on 16 vCPUs (Intel Xeon).", "Together these used 24 vCPU-minutes."]}}